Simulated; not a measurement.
{"formula": "CsBaCrCl6", "space_group": "P312", "property": "effective masses", "method": {"name": "r²SCAN+U+rVV10 without spin–orbit coupling or phonons, as the bare bands' conductivity masses, averaged over each edge's carriers at 300 K", "program": "The DFT code and BoltzTraP2 26.3.1"}, "notes": ["A carrier's mass is the harmonic mean over directions.", "The distance to the next band is the least at one k-point, among the states within 0.1 eV of the edge.", "A density-of-states mass is that of one band with both spins which would hold as many carriers.", "The moments are held in their order, which a real crystal may have lost at 300 K. Another order, even of nearly the same energy, can halve or double a heavy mass.", "These masses can depend strongly on the U, and with the same U two codes differed by a quarter in one of our tests. Real carriers in such a crystal may hop as small polarons, which are left out.", "Coordinates of k are in the reciprocal axes of the conventional cell.", "The remaining notes are on the crystal's structure and ground state.", "In our tests on five chlorides and bromides, the gap in r²SCAN with a U was up to 1.5 eV too narrow.", "r²SCAN+U+rVV10 can choose the wrong magnetic order, or give one to a crystal that really has none."], "caution": "Some of these results are doubtful; see the notes after them.", "structure": {"cell": {"a": 7.262, "c": 6.954}, "sites": [["Cs", "1a", 0, 0, 0], ["Ba", "1d", "1/3", "2/3", 0.5], ["Cr", "1f", "2/3", "1/3", 0.5], ["Cl", "6l", 0.4037, 0.0686, 0.701]], "relaxed_in": "r²SCAN+U+rVV10 (U = 1 eV on Cr)", "starting_structure": "a calculated one from the Alexandria database"}, "values": {"electron_mass_mₑ": 16, "electron_masses_by_direction_mₑ": {"in the ab plane": 21, "along c": 10}, "electron_density_of_states_mass_mₑ": 10, "effective_density_of_conduction_states_at_300_K_per_cm3": 8.2e+20, "conduction_bottom_at": "near k = (0.67, −0.33, 0.17)", "distance_to_the_next_conduction_band_of_its_spin_eV": 0.0, "distance_to_the_conduction_bottom_of_the_other_spin_eV": 1.34, "hole_mass_mₑ": 13, "hole_masses_by_direction_mₑ": {"in the ab plane": 24, "along c": 6.8}, "hole_density_of_states_mass_mₑ": 9.4, "effective_density_of_valence_states_at_300_K_per_cm3": 7.2e+20, "valence_top_at": "H", "distance_to_the_next_valence_band_of_its_spin_eV": 0.0, "distance_to_the_valence_top_of_the_other_spin_eV": 0.15}, "ground_state": {"method": "r²SCAN+U+rVV10", "program": "dft", "energy_above_hull_meV_per_atom": 126, "magnetic_order": "ferromagnetic", "kind_of_order_is_decided_in_this_method": false}, "notes_on_the_results": {"notes": ["HSE06 puts the valence top at Γ, so the holes' masses may differ from these.", "The remaining notes are on the crystal's structure and ground state.", "The magnetic order is undecided, since the lowest states are too close to rank with confidence.", "The gap depends on the order: in r²SCAN+U+rVV10 and on the same k-points, another state, with opposed spins and no net moment, has a gap that is 0.09 eV wider."], "on_the_method": {"known_error": "We have no test on magnets or on bands as narrow as its electrons' and holes', whose masses depend strongly on the functional and the U, and whose real carriers often hop as small polarons."}}, "run_times": {"this_property": ["r²SCAN+U+rVV10 single point with band energies, 5 runs (9 atoms, 150 k-points, spin-polarised): from 8 s (bands at 33 k-points) to 75 s (bands at 320 k-points) on 16 vCPUs, summing to 2.3 min.", "BoltzTraP2, band interpolation and Boltzmann transport (9 atoms, 13 bands, 173 irreducible k-points): 6 s on 4 vCPUs (AMD EPYC).", "Together these used 37 vCPU-minutes."]}}